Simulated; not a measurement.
{"formula": "C12H14AgN3O3S", "space_group": "Pc", "property": "orbital make-up of the electronic states", "method": {"name": "r²SCAN+rVV10, with Löwdin's projections of the states", "program": "our DFT code", "known_error": "In our tests on 61 crystals, our DFT code and VASP agreed within 0.05 eV on a centre and 1 point on a share nine times in ten, but another choice of orbitals often changes a share by 10 to 60% of itself, and typically moves a centre by 0.1 eV, or by 0.3 for an early metal's d and 0.7 for a metal's p."}, "notes": ["Our DFT code projects the states on free atoms' orbitals, made orthogonal by Löwdin's method, and our own script averages over energy, so counts and shares are approximate.", "A shell's centre is the mean energy of the middle 80% of its filled states, over all its element's atoms, and its marks are the means around their 10% and 90% points. Its count includes its share of the bonds, so a formally empty shell has one too.", "Energies are from the valence-band top, and states are counted down to −12 eV. A shell may have gaps between its marks, so its centre is a mean and needn't be a level. Weight in a distant band can pull a mark far out, and the centre too.", "The shares of the highest filled and the lowest empty state are means over any states that are degenerate with them. Those within 0.3 eV can differ, since a flatter band nearby can outweigh that state.", "The rest of the states lies in shells that aren't named, such as most elements' outer s, or in no orbital, as between the atoms. Most metals' empty p shells aren't projected on, so their neighbours' counts and shares take in part of that weight.", "The remaining notes are on the crystal's structure and ground state.", "r²SCAN+rVV10 puts Cu's and Ag's filled d levels too high, so such a compound's gap is typically 0.6 to 1.1 eV too narrow, and can close."], "caution": "Some of these results are doubtful; see the notes after them.", "structure": {"cell": {"a": 8.451, "b": 7.373, "c": 12.483, "beta": 124.88}, "sites": [["Ag", "2a", -0.0013, 0.0388, 0.0011], ["C", "2a", 0.268, 0.3189, 0.6356], ["C", "2a", 0.3046, 0.1721, 0.9394], ["C", "2a", 0.346, 0.3579, 0.9612], ["C", "2a", 0.3846, 0.1547, 0.7037], ["C", "2a", 0.3957, 0.1531, 0.2375], ["C", "2a", 0.4572, 0.0472, 1.0005], ["C", "2a", 0.5351, 0.417, 0.0371], ["C", "2a", 0.5844, 0.1594, 0.7919], ["C", "2a", 0.596, 0.1488, 0.3241], ["C", "2a", 0.6463, 0.1076, 0.0771], ["C", "2a", 0.6865, 0.2928, 0.0938], ["C", "2a", 0.7122, 0.3141, 0.3899], ["O", "2a", 0.0462, 0.2627, 0.2922], ["O", "2a", 0.9177, 0.436, 0.7027], ["O", "2a", 0.9773, 0.3496, 0.0809], ["N", "2a", 0.1142, 0.1146, 0.8634], ["N", "2a", 0.2915, 0.0042, 0.1785], ["N", "2a", 0.6883, 0.0106, 0.8516], ["H", "2a", 0.0229, 0.2114, 0.7998], ["H", "2a", 0.0921, -0.0116, 0.8235], ["H", "2a", 0.1883, 0.3028, 0.5296], ["H", "2a", 0.2282, 0.4544, 0.9167], ["H", "2a", 0.1618, 0.3414, 0.6578], ["H", "2a", 0.3584, 0.4391, 0.6636], ["H", "2a", 0.3154, 0.2782, 0.2157], ["H", "2a", 0.425, 0.0969, 0.4856], ["H", "2a", 0.5675, 0.4393, 0.553], ["H", "2a", 0.6633, 0.286, 0.8165], ["H", "2a", 0.6202, 0.4328, 0.3638], ["H", "2a", 0.8137, 0.3383, 0.3636], ["H", "2a", 0.7636, 0.01, 0.1224], ["H", "2a", 0.7973, 0.2992, 0.4961], ["S", "2a", 0.9254, 0.373, 0.1742]], "relaxed_in": "r²SCAN+rVV10", "starting_structure": "a measured one from the Crystallography Open Database"}, "values": {"filled_shells": {"Ag 4d": {"electrons_per_atom": 9.8, "centre_eV": -2.31, "lower_mark_eV": -4.1, "upper_mark_eV": -1.0}, "C 2p": {"electrons_per_atom": 2.8, "centre_eV": -5.49, "lower_mark_eV": -9.7, "upper_mark_eV": -1.8}, "O 2p": {"electrons_per_atom": 4.9, "centre_eV": -3.65, "lower_mark_eV": -7.3, "upper_mark_eV": -1.5}, "N 2p": {"electrons_per_atom": 3.6, "centre_eV": -5.62, "lower_mark_eV": -9.7, "upper_mark_eV": -1.6}, "H 1s": {"electrons_per_atom": 0.6, "centre_eV": -6.18, "lower_mark_eV": -9.7, "upper_mark_eV": -3.8}, "S 3p": {"electrons_per_atom": 1.5, "centre_eV": -7.22, "lower_mark_eV": -10.7, "upper_mark_eV": -4.7}}, "shares_within_0.3_eV_of_the_valence_band_top_percent": {"N 2p": 31, "C 2p": 31, "Ag 4d": 25, "O 2p": 5, "H 1s": 1, "the rest": 7}, "shares_within_0.3_eV_of_the_conduction_band_bottom_percent": {"N 2p": 50, "C 2p": 40, "H 1s": 3, "Ag 4d": 2, "the rest": 5}, "shares_of_the_highest_filled_state_percent": {"N 2p": 32, "C 2p": 31, "Ag 4d": 25, "O 2p": 3, "H 1s": 1, "the rest": 8}, "shares_of_the_lowest_empty_state_percent": {"N 2p": 50, "C 2p": 40, "H 1s": 4, "Ag 4d": 1, "the rest": 5}}, "ground_state": {"method": "r²SCAN+rVV10", "program": "our DFT code", "energy_above_hull_meV_per_atom": 204, "magnetic_order": "none"}, "notes_on_the_results": {"notes": ["What a shell has below the lowest energy that is counted, as in the 2s bands of N, O and F, is left out, so its count can be short. That limit may run through a band here, so the marks and centres of S 3p may depend on it.", "The remaining notes are on the crystal's structure and ground state.", "Its volume ends 6% smaller than in the measured structure from which it began. The calculation leaves out thermal and zero-point expansion."]}, "run_times": {"this_property": ["Our DFT code, r²SCAN+rVV10 single point with density of states (68 atoms, 36 k-points, 336-point k-mesh for the density of states): 4.6 min on 16 vCPUs (AMD EPYC)."]}}